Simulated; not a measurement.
{"material": "amorphous SiO₂/largely crystalline HfO₂ with an oxide layer of 75% Al and 25% Te", "family": "dipole layers between amorphous silica and largely crystalline hafnia", "design": {"dopant": "Al", "codopant": "Te", "share": 25}, "added_cations_1e14_per_cm2": {"Al": 5.44, "Te": 1.81}, "method": "Learned potentials made this structure. NEP89 quenched the two films, and PET-MAD relaxed them, and then, with every mass set to 25 u, melted the middle of the stack at 5000 K, held it at 3200 K for 4.5 ps, cooled it to 1400 K in 9 ps and then to 100 K, and relaxed it. r²SCAN at 500 eV (PAW, Γ point, dipole correction) then relaxed it for up to 12 steps, towards 0.12 eV/Å. Atoms tagged 0 stayed where the potentials put them, and those tagged 2 moved as one body. The undoped stacks' and crystalline oxides' values were calculated beforehand in the DFT code, with the same PAW files. A threshold shift is the vacuum step of a blank, which is the same stack with a layer of HfO₂, less this stack's.", "check_against_measurements": "This method missed its check: for six elements, differences between mean shifts were 0.32 V off, where 0.25 was allowed and predicting no change gives 0.44. That supports a large change's direction, and not its size. The other quantities are unchecked. Measured with Al alone, in other stacks: +40 mV for each 10¹⁴/cm² (Suarez-Segovia et al., IEEE Electron Device Letters), and +0.12 V for 0.56 nm of its oxide (Zheng et al., IEEE Transactions on Electron Devices, 2022). No measured shift was compared for Te.", "limits": "There is no silicon channel, gate metal or fixed charge, and the layer was put at the interface by hand. The potentials have no explicit long-range electrostatics. PET-MAD's energies favour large dipoles more than r²SCAN's do, so it probably exaggerates differences between layers. The slab's free faces can set its gap. The melt's height is fixed by an assumed volume for each oxide, which the added thickness mostly repeats.", "note": "This is one small glass. Its step scatters from glass to glass by 0.6 to 1.2 V, depending on the layer, so only the mean of many is a prediction. A state's shares are as the DFT code divides it among the atoms, and another division would give other shares.", "zero_of_the_shifts": "The blank only adds HfO₂ to HfO₂, which should shift nothing, yet its vacuum step lies 0.26 ± 0.05 V from that of the stack with no layer, for an unknown cause. So the zero of these shifts is unsure by about that much, and those from the blank were mostly more negative than the measured ones. This layer's mean shift is negative from the blank and positive from the stack with no layer, so the calculation doesn't show which way it moves a threshold.", "threshold_shift_of_all_cells_V": {"mean": -0.056, "standard_error": 0.079, "cells": 127, "mean_from_the_stack_with_no_layer": 0.21}, "r2SCAN": {"vacuum_step_hafnia_less_silica_eV": -1.211, "slab_gap_eV": 3.086, "highest_filled_state_shares": {"Si": 0.0, "O": 0.95, "Hf": 0.04, "Al": 0.01, "Te": 0.0}, "lowest_empty_state_shares": {"Si": 0.01, "O": 0.47, "Hf": 0.06, "Al": 0.01, "Te": 0.46}, "threshold_shift_V": -0.03, "largest_force_left_eV_per_angstrom": 0.083, "dopants": {"Al": {"effective_coordination_number": 4.12, "oxygen_bond_angstrom": 1.791, "share_of_its_oxygens_on_Si": 0.36, "share_of_its_oxygens_on_Hf": 0.64}, "Te": {"effective_coordination_number": 3.14, "oxygen_bond_angstrom": 1.912, "share_of_its_oxygens_on_Si": 0.57, "share_of_its_oxygens_on_Hf": 0.43}}, "Si_O_Si_bridges": 41, "oxygens_on_one_Si": 14, "O_O_bonds": 0}, "structure_from_the_learned_potentials": {"cell_angstrom": [10.5, 10.5, 29.0], "elements": "Si Si O O O O Si Si O Si Si Si O O Si O O O O O Si Si Si O Si Si O O Si Si O Si O O O O O Si Si O O O O O O O O O O O Si O Si O O O Si O O O Si O O O O O O O O Si Si O O O O O Hf Hf Hf O O O Hf O O O O O Hf O Hf O Hf O O O O Hf O O Hf O Hf Hf Hf O O Hf Hf O Hf O O O O O Hf O O O O O Hf Hf Hf O Hf O Hf O O O O O O Hf O O O O O Hf O Hf Al O O O Al Al O O O Al O O O Te Al Te O O Al O O", "tags": "111011101000100000101010100111110001000011100110010010100101111001100101112111111212122221212121122212221112112222121112212121122211112222221121111111111111111111111", "positions_angstrom": [[0.035, 0.161, 11.157], [8.17, 1.034, 9.258], [1.823, 5.653, 9.583], [2.651, 1.291, 7.285], [4.756, 0.538, 12.381], [9.523, 6.718, 11.737], [3.958, 9.669, 12.571], [8.625, 1.405, 6.176], [7.544, 8.083, 12.86], [2.862, 2.906, 7.216], [1.826, 6.92, 8.568], [10.411, 3.842, 6.126], [2.502, 10.058, 13.214], [6.499, 3.457, 7.449], [7.624, 4.631, 7.493], [4.256, 3.054, 6.294], [7.015, 5.874, 6.669], [8.949, 10.359, 5.753], [4.737, 8.604, 13.553], [7.37, 8.236, 5.627], [10.207, 0.107, 16.284], [3.783, 0.12, 7.323], [2.573, 4.282, 10.008], [3.461, 9.398, 6.292], [8.659, 8.105, 11.678], [7.291, 8.768, 8.834], [8.755, 1.414, 7.819], [3.418, 7.346, 17.638], [9.413, 5.24, 12.444], [7.467, 3.973, 10.317], [5.171, 3.462, 12.919], [2.755, 3.209, 14.78], [2.096, 7.242, 5.422], [6.136, 8.044, 7.944], [7.091, 1.838, 5.69], [2.104, 3.06, 13.314], [9.135, 4.276, 7.039], [0.604, 6.722, 5.91], [6.324, 7.329, 6.48], [3.176, 3.6, 8.674], [0.214, 1.482, 12.132], [10.386, 8.959, 16.159], [7.698, 2.38, 10.03], [7.843, 4.937, 9.057], [9.776, 2.42, 5.544], [7.794, 8.174, 10.271], [1.683, 8.289, 9.383], [1.421, 3.504, 6.709], [3.222, 7.095, 7.745], [9.463, 0.48, 10.022], [3.409, 7.758, 6.267], [8.639, 8.682, 7.874], [5.046, 4.616, 11.791], [4.869, 7.239, 5.758], [3.634, 8.97, 11.137], [10.0, 7.893, 5.645], [8.78, 8.806, 6.226], [1.528, 10.469, 10.52], [7.026, 10.352, 9.081], [8.171, 4.47, 11.693], [1.022, 2.909, 12.088], [3.558, 4.761, 11.194], [1.73, 3.043, 10.642], [5.224, 0.85, 7.098], [3.758, 9.966, 8.784], [0.152, 4.252, 12.136], [5.886, 4.154, 10.504], [0.204, 5.249, 5.289], [0.657, 6.54, 7.527], [2.669, 9.465, 9.922], [5.748, 2.313, 6.577], [9.816, 9.329, 11.874], [7.903, 4.289, 18.577], [5.988, 2.572, 20.078], [7.804, 2.483, 23.706], [8.343, 0.396, 18.809], [5.101, 1.198, 16.406], [7.413, 2.316, 18.767], [4.552, 7.878, 19.584], [1.022, 2.276, 19.86], [0.92, 6.246, 16.173], [2.554, 5.988, 23.699], [7.435, 6.257, 18.307], [10.246, 2.486, 23.648], [8.632, 0.402, 16.069], [7.806, 5.982, 23.701], [2.547, 9.487, 23.703], [10.2, 7.739, 21.692], [8.95, 7.735, 23.278], [9.026, 2.507, 19.923], [6.364, 9.483, 22.178], [3.474, 1.519, 17.534], [8.951, 0.732, 23.28], [0.688, 0.385, 14.953], [7.477, 4.23, 21.889], [0.143, 4.033, 17.891], [6.306, 9.172, 19.968], [3.698, 0.734, 23.278], [4.95, 0.733, 21.694], [7.479, 0.731, 21.892], [10.199, 0.716, 19.572], [4.95, 7.732, 21.691], [3.698, 7.736, 23.275], [3.7, 4.235, 23.28], [7.026, 9.501, 18.138], [5.611, 9.762, 16.352], [8.909, 6.395, 19.66], [1.114, 5.988, 22.172], [10.104, 4.626, 15.804], [5.831, 0.773, 18.342], [6.364, 5.982, 22.177], [7.478, 7.734, 21.89], [4.95, 4.233, 21.695], [10.201, 0.734, 21.693], [0.384, 9.375, 20.049], [10.247, 5.987, 23.645], [4.396, 4.654, 19.572], [2.782, 9.005, 15.632], [0.35, 0.868, 17.579], [2.228, 7.738, 21.884], [2.229, 0.737, 21.887], [3.444, 2.831, 19.658], [6.363, 2.48, 22.178], [4.486, 8.118, 16.17], [1.111, 9.488, 22.173], [9.03, 3.052, 15.354], [1.914, 2.888, 18.084], [10.242, 9.488, 23.648], [1.115, 2.486, 22.175], [2.553, 2.487, 23.704], [8.846, 5.975, 16.706], [3.64, 9.656, 19.585], [6.06, 5.985, 19.895], [0.764, 5.873, 20.175], [4.989, 9.483, 23.646], [8.951, 4.232, 23.276], [4.995, 2.483, 23.652], [4.996, 5.987, 23.651], [7.799, 9.483, 23.711], [2.229, 4.236, 21.889], [3.49, 6.245, 20.071], [9.752, 4.462, 19.637], [10.201, 4.232, 21.69], [4.326, 1.018, 19.652], [10.432, 7.509, 19.889], [6.706, 2.442, 16.772], [6.399, 1.408, 14.553], [3.696, 4.6, 15.126], [6.003, 7.409, 13.262], [1.938, 6.32, 17.683], [5.606, 6.722, 15.065], [3.914, 2.016, 14.846], [8.456, 8.151, 17.824], [7.844, 1.85, 15.464], [9.425, 5.407, 14.039], [5.857, 7.743, 17.861], [5.54, 5.077, 17.331], [5.579, 4.795, 15.474], [5.137, 1.83, 13.423], [1.334, 9.143, 14.436], [1.605, 3.258, 15.902], [0.636, 7.414, 18.277], [9.978, 7.414, 16.951], [5.545, 5.984, 12.454], [2.752, 4.727, 18.101]]}, "structure_after_r2SCAN": {"cell_angstrom": [10.5, 10.5, 29.0], "elements": "Si Si O O O O Si Si O Si Si Si O O Si O O O O O Si Si Si O Si Si O O Si Si O Si O O O O O Si Si O O O O O O O O O O O Si O Si O O O Si O O O Si O O O O O O O O Si Si O O O O O Hf Hf Hf O O O Hf O O O O O Hf O Hf O Hf O O O O Hf O O Hf O Hf Hf Hf O O Hf Hf O Hf O O O O O Hf O O O O O Hf Hf Hf O Hf O Hf O O O O O O Hf O O O O O Hf O Hf Al O O O Al Al O O O Al O O O Te Al Te O O Al O O", "tags": "111011101000100000101010100111110001000011100110010010100101111001100101112111111212122221212121122212221112112222121112212121122211112222221121111111111111111111111", "positions_angstrom": [[-0.021, 0.115, 11.141], [8.157, 1.03, 9.249], [1.816, 5.67, 9.588], [2.651, 1.291, 7.285], [4.446, 0.471, 12.326], [9.412, 6.697, 11.736], [3.742, 9.554, 12.538], [8.625, 1.405, 6.176], [7.414, 8.043, 12.849], [2.862, 2.906, 7.216], [1.826, 6.92, 8.568], [10.411, 3.842, 6.126], [2.259, 9.865, 13.162], [6.499, 3.457, 7.449], [7.624, 4.631, 7.493], [4.256, 3.054, 6.294], [7.015, 5.874, 6.669], [8.949, 10.359, 5.753], [4.558, 8.516, 13.512], [7.37, 8.236, 5.627], [9.907, -0.054, 16.18], [3.783, 0.12, 7.323], [2.501, 4.259, 9.983], [3.461, 9.398, 6.292], [8.559, 8.084, 11.69], [7.291, 8.768, 8.834], [8.755, 1.414, 7.819], [3.057, 7.161, 17.547], [9.255, 5.21, 12.401], [7.381, 3.958, 10.276], [5.093, 3.376, 12.852], [2.5, 3.159, 14.709], [2.096, 7.242, 5.422], [6.136, 8.044, 7.944], [7.091, 1.838, 5.69], [1.928, 3.057, 13.215], [9.135, 4.276, 7.039], [0.604, 6.722, 5.91], [6.324, 7.329, 6.48], [3.176, 3.6, 8.674], [0.108, 1.456, 12.082], [10.066, 8.798, 16.07], [7.671, 2.372, 10.013], [7.843, 4.937, 9.057], [9.776, 2.42, 5.544], [7.732, 8.16, 10.271], [1.618, 8.323, 9.298], [1.421, 3.504, 6.709], [3.222, 7.095, 7.745], [9.434, 0.428, 9.987], [3.409, 7.758, 6.267], [8.639, 8.682, 7.874], [4.97, 4.546, 11.738], [4.869, 7.239, 5.758], [3.517, 8.852, 11.09], [10.0, 7.893, 5.645], [8.78, 8.806, 6.226], [1.482, 10.453, 10.508], [7.026, 10.352, 9.081], [7.993, 4.464, 11.684], [0.863, 2.9, 11.99], [3.462, 4.668, 11.203], [1.579, 3.045, 10.547], [5.224, 0.85, 7.098], [3.758, 9.966, 8.784], [-0.021, 4.229, 12.036], [5.791, 4.116, 10.42], [0.204, 5.249, 5.289], [0.657, 6.54, 7.527], [2.619, 9.459, 9.879], [5.748, 2.313, 6.577], [9.735, 9.301, 11.877], [7.502, 4.12, 18.488], [5.531, 2.419, 19.973], [7.309, 2.315, 23.612], [7.957, 0.251, 18.659], [4.773, 1.025, 16.303], [6.989, 2.167, 18.69], [4.119, 7.697, 19.485], [0.567, 2.144, 19.776], [0.576, 6.093, 16.112], [2.06, 5.82, 23.605], [7.032, 6.085, 18.213], [9.751, 2.318, 23.554], [8.351, 0.267, 15.922], [7.311, 5.814, 23.607], [2.053, 9.319, 23.609], [9.705, 7.571, 21.598], [8.456, 7.567, 23.184], [8.582, 2.335, 19.856], [5.869, 9.315, 22.084], [3.131, 1.378, 17.426], [8.457, 0.564, 23.186], [0.442, 0.21, 14.888], [6.982, 4.062, 21.795], [-0.255, 3.829, 17.789], [5.869, 9.024, 19.889], [3.203, 0.566, 23.185], [4.455, 0.565, 21.6], [6.984, 0.563, 21.798], [9.773, 0.57, 19.476], [4.456, 7.564, 21.598], [3.203, 7.568, 23.182], [3.206, 4.067, 23.186], [6.63, 9.332, 18.073], [5.268, 9.582, 16.285], [8.476, 6.226, 19.577], [0.62, 5.82, 22.078], [9.778, 4.481, 15.745], [5.457, 0.616, 18.244], [5.869, 5.814, 22.083], [6.983, 7.566, 21.796], [4.455, 4.065, 21.601], [9.707, 0.566, 21.599], [-0.085, 9.211, 19.957], [9.752, 5.819, 23.552], [3.937, 4.479, 19.52], [2.491, 8.83, 15.564], [0.013, 0.712, 17.496], [1.733, 7.57, 21.79], [1.734, 0.569, 21.793], [2.991, 2.637, 19.577], [5.868, 2.312, 22.085], [4.18, 7.92, 16.1], [0.617, 9.32, 22.079], [8.673, 2.945, 15.231], [1.525, 2.702, 17.988], [9.747, 9.32, 23.554], [0.62, 2.318, 22.081], [2.058, 2.319, 23.61], [8.476, 5.811, 16.624], [3.231, 9.49, 19.447], [5.602, 5.806, 19.796], [0.316, 5.696, 20.075], [4.494, 9.315, 23.552], [8.456, 4.064, 23.182], [4.5, 2.315, 23.558], [4.502, 5.819, 23.558], [7.305, 9.315, 23.617], [1.734, 4.068, 21.795], [3.029, 6.084, 19.974], [9.338, 4.279, 19.536], [9.706, 4.064, 21.596], [3.922, 0.848, 19.525], [9.984, 7.352, 19.793], [6.37, 2.273, 16.674], [6.091, 1.216, 14.478], [3.445, 4.537, 15.015], [5.859, 7.351, 13.23], [1.562, 6.167, 17.634], [5.39, 6.596, 14.991], [3.66, 1.974, 14.766], [8.075, 7.996, 17.737], [7.53, 1.704, 15.369], [9.228, 5.338, 13.989], [5.476, 7.572, 17.789], [5.2, 4.931, 17.199], [5.332, 4.674, 15.363], [4.885, 1.751, 13.351], [1.066, 8.975, 14.368], [1.317, 3.141, 15.795], [0.243, 7.252, 18.207], [9.604, 7.262, 16.862], [5.447, 5.921, 12.401], [2.352, 4.55, 18.016]]}, "run_times": ["melt and quench of 2 cells with the learned potential PET-MAD, 64 runs (165 atoms): 1,908 to 4,987 s each on 4 vCPUs (AMD EPYC, Intel Xeon).", "r²SCAN relaxation, 128 runs (165 atoms): 108 to 736 s each on 16 vCPUs (AMD EPYC, Intel Xeon).", "HSE06 single point, 4 runs (165 atoms): 373 to 729 s each on 16 vCPUs (AMD EPYC, Intel Xeon)."]}